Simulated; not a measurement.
{"material": "amorphous Mg₀.₉Zr₀.₁O₁.₁ on GaN", "family": "amorphous insulators on GaN and silicon carbide", "design": {"channel": "GaN", "host": "Mg", "guest": "Zr", "share": 0.1, "nitrogen": 0}, "what": "one cell of amorphous Mg₀.₉Zr₀.₁O₁.₁", "formula": "Mg54Zr6O66", "method": "Quenched from the melt with the learned potential PET-MAD, which also gave the vibrations, and relaxed with its cell in r²SCAN (our DFT code). The gap with vibrations is from one snapshot, so its difference from the gap at rest is noisy. A gap is at Γ. It passes over one filled level for every 20 anions, and up to as many empty ones that are spread over fewer than ten atoms. The optical permittivity is from r²SCAN in VASP.", "check_against_measurements": {"summary": "Barriers for holes were compared with 18 photoemission values from three groups, mostly of simple oxides on GaN. A change of insulator within one group's values was 0.63 eV off, against 1.03 eV for predicting no change, but among the metal oxides alone it was hardly better than predicting no change. Barriers for electrons failed the same check (1.6 eV off, no better than no change), and oxynitrides, the interface's own dipole and the other properties are unchecked.", "properties": {"barrier for holes": {"bar": "missed, with an error in a change of 0.63 eV, where 0.5 was allowed and predicting no change gives 1.03", "least_change_taken_as_resolved": "0.65 eV"}}, "failed": {"barrier for electrons": "an error in a change of 1.63 eV, against a bar of 0.50 and 1.60 for predicting no change"}}, "caveats": ["The hybrid's gaps of these glasses can miss those of real films by about 2 eV either way. Silica's is 9.9 eV against a measured 8.9 (Afanas'ev and Stesmans, 2000), and MgO's barriers on GaN are 2.3 eV for holes and 0.1 for electrons, against a measured 1.2 and 2.8 (Supardan and colleagues, 2019)."], "caution": "Some of these results are doubtful; see the notes after them.", "quench_ps": 13.8, "partly_crystallised": false, "density_g_cm3": 3.272, "optical_permittivity_zz": 3.078, "gap_ev": {"r2scan": 3.74, "hse06": 4.711, "dielectric_dependent_pbe0": 6.146, "dielectric_dependent_pbe0_with_vibrations": 5.84}, "cations": {"Mg": {"anions_around": 4.704, "median_bond_angstrom": 2.031}, "Zr": {"anions_around": 6.167, "median_bond_angstrom": 2.142}}, "largest_force_left_ev_angstrom": 0.018, "structure_from_learned_potential": {"lattice_angstrom": [[11.403, 0.0, 0.0], [0.0, 11.403, 0.0], [0.0, 0.0, 11.403]], "sites_fractional": [["Mg", 0.4305, 0.9904, 0.5445], ["Mg", 0.1041, 0.8829, 0.9355], ["Mg", 0.715, 0.8772, 0.4413], ["O", 0.6944, 0.0342, 0.8431], ["O", 0.6407, 0.4466, 0.0774], ["O", 0.4948, 0.6531, 0.0444], ["Mg", 0.0917, 0.5213, 0.2536], ["O", 0.1605, 0.7329, 0.4726], ["O", 0.7914, 0.4655, 0.4672], ["O", 0.313, 0.1156, 0.1723], ["Mg", 0.6271, 0.4314, 0.434], ["Mg", 0.2545, 0.2279, 0.5849], ["O", 0.4058, 0.1784, 0.5144], ["O", 0.9958, 0.6692, 0.9917], ["Mg", 0.3426, 0.2676, 0.859], ["Mg", 0.5576, 0.3775, 0.9211], ["Mg", 0.6353, 0.8998, 0.1844], ["O", 0.3838, 0.1121, 0.9273], ["Mg", 0.0278, 0.7697, 0.3348], ["O", 0.7492, 0.6666, 0.0967], ["Mg", 0.5014, 0.6957, 0.8095], ["Mg", 0.0644, 0.9342, 0.1752], ["O", 0.5591, 0.5287, 0.831], ["Mg", 0.5982, 0.6106, 0.1821], ["O", 0.135, 0.9231, 0.33], ["O", 0.0099, 0.998, 0.0218], ["O", 0.5449, 0.4892, 0.2961], ["O", 0.5936, 0.2102, 0.1621], ["Mg", 0.8434, 0.0043, 0.191], ["O", 0.9176, 0.1736, 0.4846], ["O", 0.5053, 0.9354, 0.0751], ["Mg", 0.7506, 0.2045, 0.7835], ["O", 0.712, 0.1476, 0.6297], ["Mg", 0.0572, 0.0632, 0.4197], ["O", 0.8176, 0.5834, 0.8593], ["Mg", 0.2187, 0.8979, 0.479], ["O", 0.3999, 0.6588, 0.4406], ["O", 0.1782, 0.014, 0.8463], ["O", 0.5538, 0.8616, 0.5162], ["O", 0.3713, 0.7873, 0.2254], ["O", 0.227, 0.528, 0.3732], ["Mg", 0.7981, 0.2911, 0.543], ["Mg", 0.3346, 0.5065, 0.9917], ["O", 0.5352, 0.4319, 0.5809], ["Zr", 0.5436, 0.229, 0.6098], ["Mg", 0.886, 0.0661, 0.6137], ["Mg", 0.1415, 0.6439, 0.0679], ["Mg", 0.3937, 0.481, 0.3683], ["O", 0.2915, 0.9332, 0.6309], ["Mg", 0.2908, 0.9467, 0.2357], ["Mg", 0.3347, 0.1582, 0.3522], ["Mg", 0.8799, 0.5563, 0.0715], ["O", 0.18, 0.1855, 0.4355], ["O", 0.921, 0.8411, 0.2005], ["Mg", 0.5206, 0.6942, 0.5629], ["Mg", 0.3668, 0.9965, 0.7907], ["O", 0.8674, 0.7551, 0.4253], ["O", 0.7129, 0.3012, 0.9136], ["Mg", 0.0889, 0.1586, 0.8306], ["O", 0.991, 0.0923, 0.246], ["O", 0.6381, 0.2631, 0.4519], ["Mg", 0.1706, 0.4198, 0.735], ["Mg", 0.2693, 0.2978, 0.1331], ["O", 0.6415, 0.7697, 0.8588], ["O", 0.6344, 0.7622, 0.291], ["O", 0.6743, 0.65, 0.625], ["Mg", 0.6534, 0.9887, 0.6767], ["Mg", 0.6119, 0.9155, 0.9378], ["O", 0.1362, 0.2272, 0.0049], ["Mg", 0.264, 0.6922, 0.3202], ["Mg", 0.5079, 0.3635, 0.18], ["O", 0.3438, 0.3299, 0.2914], ["O", 0.8039, 0.2934, 0.2639], ["O", 0.2187, 0.901, 0.0737], ["Zr", 0.8517, 0.009, 0.9191], ["Mg", 0.4752, 0.8134, 0.3638], ["O", 0.3987, 0.8318, 0.8615], ["Mg", 0.8168, 0.6211, 0.5308], ["O", 0.1291, 0.6888, 0.2243], ["Mg", 0.8104, 0.7149, 0.2609], ["Mg", 0.4304, 0.463, 0.7203], ["O", 0.3671, 0.9656, 0.3869], ["Mg", 0.8743, 0.442, 0.3238], ["Mg", 0.6674, 0.4912, 0.6937], ["Zr", 0.3851, 0.7912, 0.0434], ["O", 0.9062, 0.389, 0.0351], ["Mg", 0.0746, 0.3915, 0.9868], ["O", 0.3045, 0.4418, 0.838], ["Mg", 0.1405, 0.9296, 0.7036], ["Mg", 0.9352, 0.8276, 0.5687], ["O", 0.7834, 0.3631, 0.7015], ["Mg", 0.2389, 0.0688, 0.008], ["O", 0.2702, 0.6677, 0.9663], ["Mg", 0.95, 0.2323, 0.331], ["O", 0.491, 0.2994, 0.7687], ["O", 0.2006, 0.2457, 0.7429], ["O", 0.2515, 0.4135, 0.5683], ["O", 0.4102, 0.3512, 0.0343], ["Mg", 0.1869, 0.3568, 0.4001], ["Zr", 0.2498, 0.599, 0.5498], ["O", 0.1135, 0.7867, 0.7978], ["Mg", 0.8614, 0.786, 0.0349], ["O", 0.0355, 0.376, 0.3231], ["O", 0.3893, 0.6444, 0.6798], ["O", 0.1528, 0.5941, 0.6981], ["O", 0.7913, 0.9143, 0.6053], ["Mg", 0.8528, 0.4133, 0.8519], ["O", 0.9133, 0.6864, 0.6613], ["O", 0.8883, 0.8445, 0.8674], ["O", 0.1804, 0.4701, 0.0968], ["Mg", 0.7701, 0.7427, 0.7524], ["O", 0.4989, 0.0575, 0.6856], ["O", 0.0407, 0.9626, 0.5679], ["Mg", 0.6776, 0.1725, 0.3158], ["Zr", 0.7498, 0.2982, 0.0872], ["Mg", 0.4683, 0.1128, 0.0782], ["O", 0.7499, 0.923, 0.0548], ["O", 0.9182, 0.5764, 0.2394], ["Mg", 0.0021, 0.1601, 0.0889], ["Zr", 0.0004, 0.6386, 0.8071], ["Mg", 0.2662, 0.709, 0.7958], ["Mg", 0.6621, 0.614, 0.9526], ["O", 0.7119, 0.0024, 0.3058], ["O", 0.0266, 0.4534, 0.8323], ["O", 0.9205, 0.1241, 0.7899], ["O", 0.8354, 0.1402, 0.0582]]}, "structure_after_r2scan": {"lattice_angstrom": [[11.469, -0.129, 0.026], [-0.129, 11.34, -0.104], [0.026, -0.104, 11.38]], "sites_fractional": [["Mg", 0.4289, 0.991, 0.5453], ["Mg", 0.0871, 0.8806, 0.9333], ["Mg", 0.7163, 0.8735, 0.4391], ["O", 0.6929, 0.031, 0.8406], ["O", 0.6369, 0.4456, 0.0802], ["O", 0.5062, 0.6677, 0.0366], ["Mg", 0.0964, 0.5196, 0.2514], ["O", 0.1611, 0.7316, 0.4741], ["O", 0.7967, 0.4626, 0.4662], ["O", 0.3094, 0.1124, 0.173], ["Mg", 0.6315, 0.4312, 0.4327], ["Mg", 0.258, 0.2283, 0.5842], ["O", 0.4075, 0.1773, 0.5139], ["O", 0.0005, 0.6768, 0.9897], ["Mg", 0.3421, 0.2667, 0.8574], ["Mg", 0.5574, 0.3801, 0.9215], ["Mg", 0.6338, 0.8989, 0.1829], ["O", 0.3787, 0.113, 0.928], ["Mg", 0.0284, 0.7665, 0.3297], ["O", 0.7536, 0.6657, 0.0951], ["Mg", 0.4984, 0.6917, 0.8245], ["Mg", 0.063, 0.9398, 0.1768], ["O", 0.5629, 0.5288, 0.8299], ["Mg", 0.5995, 0.6084, 0.1769], ["O", 0.1323, 0.9242, 0.3313], ["O", 0.0043, 0.0006, 0.0259], ["O", 0.5453, 0.4909, 0.2992], ["O", 0.5888, 0.2105, 0.1635], ["Mg", 0.8433, 0.0037, 0.1901], ["O", 0.9194, 0.1736, 0.489], ["O", 0.505, 0.9393, 0.0763], ["Mg", 0.7435, 0.2004, 0.7833], ["O", 0.7115, 0.1422, 0.6266], ["Mg", 0.0567, 0.065, 0.4216], ["O", 0.8234, 0.5811, 0.8612], ["Mg", 0.2162, 0.8993, 0.4794], ["O", 0.4021, 0.6623, 0.4455], ["O", 0.1699, 0.0129, 0.8492], ["O", 0.5573, 0.867, 0.5204], ["O", 0.3733, 0.7857, 0.2256], ["O", 0.2307, 0.5256, 0.3743], ["Mg", 0.7974, 0.2888, 0.5433], ["Mg", 0.3257, 0.5005, 0.9912], ["O", 0.5329, 0.4336, 0.5759], ["Zr", 0.5454, 0.2281, 0.6097], ["Mg", 0.8846, 0.0661, 0.6179], ["Mg", 0.1446, 0.6522, 0.0667], ["Mg", 0.3992, 0.4758, 0.3838], ["O", 0.2907, 0.9327, 0.6325], ["Mg", 0.2873, 0.9425, 0.2375], ["Mg", 0.3354, 0.1577, 0.352], ["Mg", 0.8849, 0.56, 0.0692], ["O", 0.1826, 0.1846, 0.4355], ["O", 0.9215, 0.8417, 0.1993], ["Mg", 0.5224, 0.6979, 0.5698], ["Mg", 0.3676, 0.9968, 0.7912], ["O", 0.8683, 0.7567, 0.4232], ["O", 0.7099, 0.2985, 0.9153], ["Mg", 0.0874, 0.1587, 0.8312], ["O", 0.9902, 0.0937, 0.2486], ["O", 0.6396, 0.262, 0.4524], ["Mg", 0.1711, 0.4176, 0.7348], ["Mg", 0.2677, 0.2946, 0.1337], ["O", 0.6454, 0.7709, 0.849], ["O", 0.6363, 0.7634, 0.2916], ["O", 0.6781, 0.651, 0.617], ["Mg", 0.6481, 0.983, 0.6711], ["Mg", 0.6087, 0.9132, 0.9353], ["O", 0.1333, 0.228, 0.0071], ["Mg", 0.2682, 0.6885, 0.322], ["Mg", 0.5034, 0.3637, 0.1823], ["O", 0.3444, 0.329, 0.2918], ["O", 0.8032, 0.292, 0.2641], ["O", 0.2138, 0.896, 0.0735], ["Zr", 0.8479, 0.0133, 0.9197], ["Mg", 0.477, 0.8121, 0.3665], ["O", 0.4036, 0.8368, 0.8643], ["Mg", 0.8202, 0.6207, 0.5272], ["O", 0.135, 0.6869, 0.2263], ["Mg", 0.8113, 0.7157, 0.2584], ["Mg", 0.4303, 0.4629, 0.7179], ["O", 0.3663, 0.9627, 0.3881], ["Mg", 0.8779, 0.4423, 0.3208], ["Mg", 0.6669, 0.4945, 0.6908], ["Zr", 0.3852, 0.7939, 0.0445], ["O", 0.904, 0.3901, 0.0369], ["Mg", 0.0707, 0.3906, 0.9868], ["O", 0.3055, 0.4398, 0.8357], ["Mg", 0.1405, 0.928, 0.705], ["Mg", 0.9389, 0.8278, 0.5662], ["O", 0.7745, 0.3616, 0.7008], ["Mg", 0.2341, 0.0647, 0.0074], ["O", 0.2769, 0.6643, 0.9656], ["Mg", 0.9455, 0.2316, 0.335], ["O", 0.4904, 0.3002, 0.7673], ["O", 0.2007, 0.2428, 0.7415], ["O", 0.258, 0.4129, 0.5672], ["O", 0.4062, 0.352, 0.0351], ["Mg", 0.1873, 0.3551, 0.3991], ["Zr", 0.2503, 0.6005, 0.551], ["O", 0.1156, 0.7836, 0.7968], ["Mg", 0.8627, 0.7894, 0.0333], ["O", 0.0368, 0.3741, 0.3216], ["O", 0.3911, 0.6448, 0.6848], ["O", 0.1525, 0.59, 0.6977], ["O", 0.7932, 0.9076, 0.6118], ["Mg", 0.8506, 0.4096, 0.8511], ["O", 0.9161, 0.6866, 0.6589], ["O", 0.8946, 0.8503, 0.8667], ["O", 0.178, 0.4718, 0.0944], ["Mg", 0.7728, 0.7593, 0.7386], ["O", 0.4986, 0.0596, 0.6865], ["O", 0.0421, 0.965, 0.5701], ["Mg", 0.6745, 0.1712, 0.3134], ["Zr", 0.7458, 0.2999, 0.0883], ["Mg", 0.4642, 0.1123, 0.0777], ["O", 0.7478, 0.9207, 0.0533], ["O", 0.9221, 0.579, 0.2395], ["Mg", 0.9981, 0.164, 0.0927], ["Zr", 0.9996, 0.6357, 0.8041], ["Mg", 0.267, 0.7107, 0.7972], ["Mg", 0.6713, 0.6205, 0.9452], ["O", 0.7128, 0.0023, 0.3055], ["O", 0.0257, 0.4493, 0.8318], ["O", 0.9173, 0.129, 0.7928], ["O", 0.8321, 0.1417, 0.0609]]}, "notes_on_the_results": {"known_limit": "Against 12 measured cases on GaN and SiC, ten of this method's conduction edges were within about 0.8 eV, as often high as low. MgO's was about 3 eV too low, and that of an oxide of Al and Ti 1.5 eV too high. So a change in the barrier for electrons between insulators was no better than predicting none. "}, "run_times": ["r²SCAN and HSE06 on the channel's crystal in our DFT code (4 atoms): 11 s on 16 vCPUs (Intel Xeon).", "melt, quench and vibrations of the glass with PET-MAD, 6 runs (126 atoms): 2,578 to 4,205 s each on 4 vCPUs (AMD EPYC).", "r²SCAN relaxation of the glass in our DFT code, 6 runs (126 atoms): 123 to 286 s each on 16 vCPUs (AMD EPYC, Intel Xeon).", "levels of the glass in our DFT code, once with HSE06 and twice with dielectric-dependent PBE0, 6 runs (126 atoms): 261 to 493 s each on 16 vCPUs (AMD EPYC, Intel Xeon).", "melt and quench of the insulator on the channel with PET-MAD, 10 runs (309 atoms): 656 to 2,482 s each on 16 vCPUs (AMD EPYC, Intel Xeon).", "r²SCAN relaxation of the stack in our DFT code, 10 runs (399 atoms): 329 to 1,245 s each on 16 vCPUs (AMD EPYC, Intel Xeon)."]}